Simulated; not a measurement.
{"formula": "Y(CN2)F", "space_group": "P2_1/m", "property": "point defect", "of": {"defect": "F vacancy"}, "method": {"name": "DD-RSH-CAM supercell at one k-point, with the atoms held where r²SCAN left them after a search in PBEsol, and corrected for its size", "program": "VASP 6.6.1, with our DFT code for the band gap and the permittivities, and pydefect 0.10.1 for the correction", "known_error": "Seven anion vacancies' levels were 0.2 eV from measured ones on average."}, "notes": ["Charges from +1 to −1 were calculated, in a supercell of 80 atoms whose images lie 10.5 Å apart. There, at one mean-value k-point, away from Γ, VASP relaxed six defect structures with PBEsol, and then, with r²SCAN, the best at each charge that the defect held. A relaxation stops, often at its first step in the second functional, once it is predicted to gain under 4 meV more in the first or 8 meV in the second, and that gain is counted. One that runs out of steps may have up to 50 meV left. The size correction (after Kumagai and Oba) uses a static permittivity of 8.2 to 13.9 by axis.", "In our tests on seven alkali halides, DD-RSH-CAM's gap was within 0.45 eV of the measured one in five, and 0.8 and 1.3 eV too wide in the two fluorides. So this gap may be too wide, and levels may lie nearer one edge or both than is given.", "The remaining notes are on the crystal's structure and ground state.", "The gap in r²SCAN is typically 20 to 30% too narrow, by our tests."], "values": {"host_band_gap_eV": 5.74, "stable_charges": [1, 0, -1], "transition_levels": [{"charges": "+1/0", "above_valence_band_eV": 4.66, "below_conduction_band_eV": 1.08}, {"charges": "0/-1", "above_valence_band_eV": 4.97, "below_conduction_band_eV": 0.77}]}, "structure": {"cell": {"a": 5.421, "b": 3.504, "c": 6.452, "beta": 97.38}, "sites": [["Y", "2e", 0.1443, 0.25, 0.2687], ["C", "2e", 0.3517, 0.25, 0.8318], ["N", "2e", 0.1381, 0.25, 0.8803], ["N", "2e", 0.5595, 0.25, 0.7831], ["F", "2e", 0.8346, 0.25, 0.4867]], "relaxed_in": "r²SCAN", "starting_structure": "a calculated one from the Alexandria database"}, "ground_state": {"method": "r²SCAN", "program": "our DFT code", "energy_above_hull_meV_per_atom": 12, "magnetic_order": "none"}, "notes_on_the_results": {"notes": ["VASP then ran DD-RSH-CAM on three of the defect's structures and on the perfect cell, with the atoms held. Those are the states that were stable in r²SCAN or might become so, and the hybrid hasn't tested any other charge. The valence-band top is the perfect cell's highest level, moved by r²SCAN's step from its k-point to the true top, and the gap of 5.7 eV is DD-RSH-CAM's by our DFT code. DD-RSH-CAM's share of exact exchange falls from 100% at short range to 26% at long range, which is the inverse of the crystal's electronic permittivity, and is half way between at 0.3 Å.", "As the Fermi level rises through the gap, the defect's charge goes from +1 to 0, then −1. (+1/0) lies 4.66 eV above the valence-band top and 1.08 eV below the conduction-band bottom. (0/−1) lies 4.97 eV above the valence-band top and 0.77 eV below the conduction-band bottom.", "Counting from the valence-band top, the study from r²SCAN's energies, in HSE06's gap of 4.6 eV, has (+1/0) at 3.75 eV; (0/−1) at 4.01 eV. That puts (+1/0) 0.81 eV and (0/−1) 0.54 eV below HSE06's conduction-band bottom.", "At a charge of +1, its 3 nearest Y (at first 2.32 to 2.35 Å away) move about 0.15 Å outwards, its 2 nearest F (at first 2.50 Å away) move about 0.5 Å inwards, its nearest N (at first 2.57 Å away) moves about 0.25 Å inwards, and its 2 nearest C (at first 2.79 Å away) move by under 0.05 Å on average. At a charge of 0, with one unpaired electron and 79% of the atoms' spin on three Y, its 3 nearest Y (at first 2.32 to 2.35 Å away) move by under 0.05 Å on average, its 2 nearest F (at first 2.50 Å away) move about 0.1 Å inwards, its nearest N (at first 2.57 Å away) moves about 0.1 Å inwards, and its 2 nearest C (at first 2.79 Å away) move about 0.05 Å inwards. At a charge of −1, its 3 nearest Y (at first 2.32 to 2.35 Å away) move by up to 0.1 Å outwards and 0.1 Å inwards, its 2 nearest F (at first 2.50 Å away) move by up to 0.3 Å inwards, its nearest N (at first 2.57 Å away) moves about 0.2 Å inwards, and its 2 nearest C (at first 2.79 Å away) move by up to 0.7 Å inwards."]}, "run_times": {"this_property": ["Our DFT code, r²SCAN DFPT permittivity and Born charges with their ground state (10 atoms, 80 k-points, further k-points of its own for the field's response): 7 s on 16 vCPUs (AMD EPYC).", "Our DFT code, RPA@r²SCAN dielectric matrix at one q-point with its ground state (10 atoms, 4 k-points, 1,091 empty bands, 150 eV screening cutoff): 18 s on 16 vCPUs (Intel Xeon).", "Our DFT code, DD-RSH-CAM single point (10 atoms, 48 k-points): 28 s on 16 vCPUs (Intel Xeon).", "Our DFT code, DD-RSH-CAM's screened stand-in single point with band energies (10 atoms, 48 k-points, bands at 1 k-point): 16 s on 16 vCPUs (AMD EPYC).", "Our DFT code, r²SCAN single point (10 atoms, 80 k-points): 6 s on 4 vCPUs (Intel Xeon).", "Our DFT code, HSE06 single point with band energies (10 atoms, 48 k-points, bands at 1 k-point): 19 s on 16 vCPUs (AMD EPYC).", "Our DFT code, r²SCAN single point with band energies (10 atoms, 160 k-points, bands at 4 k-points): 9 s on 4 vCPUs (Intel Xeon).", "Our DFT code, r²SCAN DFPT Γ-point phonons, permittivity and Born charges with their ground state (10 atoms, 80 k-points, further k-points of its own for the field's response): 14 s on 16 vCPUs (AMD EPYC).", "pydefect, finite-size charge corrections, 7 runs: 2 to 3 s each on 4 vCPUs (AMD EPYC), summing to 16 s.", "Its runs, timed or not, include those on the perfect crystal, and the semilocal search for the defect's structures."]}}